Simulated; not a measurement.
{"formula": "Y5Ru4Sn", "space_group": "P4/mmm", "property": "relaxed structure and formation energy", "method": {"name": "r²SCAN", "program": "dft", "known_error": "On alloys and other crystals with few anions or none in our tests, it missed measured formation enthalpies by 0.05 eV per atom and volumes by 1.5% on average. Its competing phases and elements may have used any of our builds. Put on one zero, their energies agreed within 0.13 meV per atom in nine of ten, but about one magnetic run in fifty ended in another state."}, "notes": ["A learned potential took the relaxation's first steps, and DFT finished it. No distortion of lower symmetry was looked for, except any that an order of spins or orbitals brings, so the crystal may be unstable against one.", "The values with spin–orbit coupling rest on a further run, with no atom moved. All the others leave it out.", "The hull is built from a list of measured and predicted phases of these elements, in the same method. Most of those were relaxed by a learned potential and then loosely by DFT, which in a few left the potential's cell as it was.", "In our tests the cohesive energies of 22 transition metals missed by 0.4 eV per atom on average, and a compound carries its elements' errors in proportion.", "The states at the Fermi level are averaged over about 0.1 eV.", "A label such as Y1 counts that element's sites, in the structure's order.", "The formation energy is relative to hcp Y (ferromagnetic in r²SCAN, unlike the real metal; the moments lower that metal by about 40 meV per Y atom), hcp Ru and grey Sn.", "Our list of phases has no other structure of this formula, so none was compared.", "r²SCAN puts grey tin, the reference for Sn, about 0.1 eV per atom too far below white tin, the metal (against the real difference in Mehl et al., arXiv:2010.07168). So a metal's formation energy can be about 0.1 eV too high for each Sn atom, as our fit to measured intermetallics also finds, with a wide scatter. That changes its energy above the hull only where elemental Sn is a competing phase."], "values": {"formation_energy_eV_per_atom": -0.406, "energy_above_hull_meV_per_atom": 62, "cohesive_energy_eV_per_atom": 5.31, "band_gap_eV": 0.0, "states_at_fermi_level_per_eV_per_atom": 0.47, "unenhanced_sommerfeld_coefficient_mJ_per_K2_per_mol_of_atoms": 1.1, "density_g_per_cm3": 7.67, "volume_Å3_per_atom": 20.95, "magnetic_order": "none", "formation_energy_with_spin_orbit_eV_per_atom": -0.405, "band_gap_with_spin_orbit_eV": 0.0, "states_at_fermi_level_with_spin_orbit_per_eV_per_atom": 0.47, "dimensions_of_bonding": 3, "is_polar": false, "nearest_neighbours_Å": {"Y–Ru": 2.9, "Y–Sn": 3.29}, "neighbours": {"Y1": "8 Ru at 2.96 Å and 6 Y (2 at 3.35 and 4 at 3.43 Å)", "Y2": "8 Ru (4 at 2.94 and 4 at 2.98 Å) and 6 Y (1 at 3.32, 1 at 3.35 and 4 at 3.43 Å)", "Y3": "4 Ru at 2.90 Å, 4 Sn at 3.29 Å and 5 Y (1 at 3.32 and 4 at 3.43 Å)", "Ru1": "8 Y (4 at 2.94 and 4 at 2.96 Å) and 6 Ru (1 at 3.39, 1 at 3.40 and 4 at 3.43 Å)", "Ru2": "8 Y (4 at 2.90 and 4 at 2.98 Å) and 5 Ru (1 at 3.40 and 4 at 3.43 Å)", "Sn": "8 Y at 3.29 Å and 4 Sn at 3.43 Å"}, "shortest_distances_of_other_pairs_Å": {"Ru–Sn": 3.81}, "lowest_mixture_of_other_formulas": [{"formula": "YRu2", "space_group": "P6_3/mmc", "share_of_atoms": 0.412, "formation_energy_eV_per_atom": -0.314, "structure_is_from": "the Materials Project"}, {"formula": "Y5RuSn2", "space_group": "Pnma", "share_of_atoms": 0.4, "formation_energy_eV_per_atom": -0.692, "structure_is_by_analogy": true}, {"formula": "Y3Ru2", "space_group": "I4/mmm", "share_of_atoms": 0.188, "formation_energy_eV_per_atom": -0.331, "structure_is_by_analogy": true}], "energy_above_that_mixture_meV_per_atom": 62}, "structure": {"cell": {"a": 3.432, "c": 17.789}, "sites": [["Y", "1a", 0, 0, 0], ["Y", "2g", 0, 0, 0.1885], ["Y", "2g", 0, 0, 0.3753], ["Ru", "2h", 0.5, 0.5, 0.0952], ["Ru", "2h", 0.5, 0.5, 0.2861], ["Sn", "1d", 0.5, 0.5, 0.5]], "relaxed_in": "r²SCAN", "before_relaxation": {"source": "a calculated one from the Alexandria database", "space_group": "P4/mmm", "cell": {"a": 3.439, "c": 17.987}, "sites": [["Y", "1a", 0, 0, 0], ["Y", "2g", 0, 0, 0.1872], ["Y", "2g", 0, 0, 0.3745], ["Ru", "2h", 0.5, 0.5, 0.0946], ["Ru", "2h", 0.5, 0.5, 0.2858], ["Sn", "1d", 0.5, 0.5, 0.5]]}}, "notes_on_the_results": {"notes": ["No lower state came from starting with parallel or opposed spins."]}, "run_times": {"relaxation_and_ground_state": ["The learned potential PET-MAD, first guess at the structure, which DFT may not use (10 atoms): 14 s on 4 vCPUs (AMD EPYC).", "r²SCAN single point, 11 runs: from 8 s (10 atoms, 144 k-points, light settings) to 46 s (20 atoms, 72 k-points, spin-polarised, light settings) on 4 vCPUs, summing to 4.2 min.", "r²SCAN relaxation (10 atoms, 256 k-points, 5 steps): 6 s on 16 vCPUs (AMD EPYC).", "r²SCAN single point with band energies (10 atoms, 256 k-points, bands at 130 k-points): 9 s on 16 vCPUs (AMD EPYC).", "r²SCAN single point with density of states (10 atoms, 98 k-points, 784-point k-mesh for the density of states): 31 s on 4 vCPUs (Intel Xeon).", "r²SCAN+SOC single point with density of states (10 atoms, 98 k-points, 784-point k-mesh for the density of states): 12 s on 16 vCPUs (AMD EPYC).", "Together these used 27 vCPU-minutes."]}}